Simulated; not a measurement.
{"formula": "CuAl(SO4)2", "space_group": "C2/m", "property": "electric field gradients and quadrupole couplings", "method": {"name": "r²SCAN", "program": "dft", "known_error": "In our tests on 74 crystals, 83 quadrupole couplings of various elements lay typically 10% from the measured ones, and within 25% four times in five, though small ones can be far off."}, "notes": ["The gradients are for atoms at rest. Vzz is the tensor's principal value of largest size. A coupling is the size of eQVzz/h, for the isotope's tabulated quadrupole moment Q (Stone, IAEA, INDC(NDS)-0833, 2021). A site's number counts its element's sites in the structure's order.", "The remaining notes are on the crystal's structure and ground state.", "r²SCAN binds monovalent Cu in oxides too weakly against divalent Cu and the metal, by about 0.1 eV for each Cu atom in our test against measurement. So it makes Cu₂O unstable against CuO and Cu, though the real one is stable.", "r²SCAN puts Cu's and Ag's filled d levels too high, so such a compound's gap is typically 0.8 to 1.5 eV too narrow, and can close."], "caution": "Some of these results are doubtful; see the notes after them.", "structure": {"cell": {"a": 8.053, "b": 5.039, "c": 7.517, "beta": 100.28}, "sites": [["Cu", "2a", 0, 0, 0], ["Al", "2c", 0, 0, 0.5], ["S", "4i", 0.3196, 0, 0.2966], ["O", "4i", 0.2119, 0, 0.4353], ["O", "4i", 0.2252, 0, 0.1123], ["O", "8j", 0.0706, 0.262, 0.6786]], "relaxed_in": "r²SCAN", "starting_structure": "a calculated one, made by putting other elements into a structure from the Materials Project or the Crystallography Open Database and relaxing it with the learned potential PET-OMat"}, "values": {"sites": {"Cu": {"Vzz_1e21_V_per_m2": -7.64, "asymmetry": 0.22, "Vzz_axis": "towards a neighbouring O", "isotope": "63Cu", "quadrupole_coupling_size_MHz": 40.6, "highest_NQR_line_MHz": 20.5}, "Al": {"Vzz_1e21_V_per_m2": 0.44, "asymmetry": 0.01, "isotope": "27Al", "quadrupole_coupling_size_MHz": 1.55, "highest_NQR_line_MHz": 0.465}, "S": {"Vzz_1e21_V_per_m2": -2.04, "asymmetry": 1.0, "isotope": "33S", "quadrupole_coupling_size_MHz": 3.42, "highest_NQR_line_MHz": 1.98}, "O1": {"Vzz_1e21_V_per_m2": 15.1, "asymmetry": 0.15, "isotope": "17O", "quadrupole_coupling_size_MHz": 9.37, "highest_NQR_line_MHz": 2.8}, "O2": {"Vzz_1e21_V_per_m2": 14.4, "asymmetry": 0.25, "isotope": "17O", "quadrupole_coupling_size_MHz": 8.91, "highest_NQR_line_MHz": 2.64}, "O3": {"Vzz_1e21_V_per_m2": 14.9, "asymmetry": 0.19, "isotope": "17O", "quadrupole_coupling_size_MHz": 9.23, "highest_NQR_line_MHz": 2.75}}}, "ground_state": {"method": "r²SCAN", "program": "dft", "energy_above_hull_meV_per_atom": 44, "magnetic_order": "none"}, "notes_on_the_results": {"notes": ["By Löwdin's projections, Cu's d orbitals hold 9.77 electrons, and dxy + dx²−y² − (dxz + dyz)/2 − dz² is +0.21, with z along the axis of Vzz. These counts move charge from anions to cations, so they compare only between sites with like neighbours, and to about 0.03 electron. A positive imbalance makes Vzz more positive, but uneven p orbitals, which aren't counted, often outweigh it.", "Where the asymmetry is near 1, Vzz's sign and axis say little."]}, "run_times": {"this_property": ["r²SCAN single point with electric field gradients (12 atoms, 256 k-points): 13 s on 4 vCPUs (AMD EPYC).", "r²SCAN single point (12 atoms, 256 k-points): 17 s on 4 vCPUs (AMD EPYC).", "Together these used 2.0 vCPU-minutes."]}}